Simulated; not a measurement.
{"formula": "NiGeAsO6", "space_group": "P-31c", "property": "Bader charges", "method": {"name": "r²SCAN+U (U = 2.4 eV on Ni), with Bader's analysis of the density", "program": "our DFT code", "known_error": "In our tests on over 100 crystals, our DFT code's and VASP's mean charges of an element differed by 0.01 e in the median, and by about 0.3 e at most, in perchlorates, where our DFT code's match a calculation with all the electrons."}, "notes": ["A Bader charge is not an oxidation state: in a salt it's usually smaller, and in an alloy it also counts how the atoms share the space.", "Our own script averages the atoms' charges, and gives any maximum of the density on a bond between two like atoms of a non-metal or metalloid to those atoms.", "Electrons between the atoms, as in an electride, count as an atom's unless the density has a maximum there.", "The remaining notes are on the crystal's structure and ground state.", "r²SCAN+U can choose the wrong magnetic order, or give one to a crystal that really has none."], "caution": "The crystal's structure or ground state is in some doubt; see the notes after the results.", "structure": {"cell": {"a": 4.842, "c": 8.59}, "sites": [["Ni", "2b", 0, 0, 0], ["Ge", "2c", "1/3", "2/3", 0.25], ["As", "2d", "2/3", "1/3", 0.25], ["O", "12i", 0.0086, 0.3585, 0.6338]], "relaxed_in": "r²SCAN+U (U = 2.4 eV on Ni)", "starting_structure": "a calculated one from the Alexandria database"}, "values": {"mean_charges_e": {"Ni": 1.49, "Ge": 2.55, "As": 2.89, "O": -1.15}, "mean_basin_volumes_Å3": {"Ni": 8.7, "Ge": 6.0, "As": 5.8, "O": 11.1}}, "ground_state": {"method": "r²SCAN+U", "program": "our DFT code", "energy_above_hull_meV_per_atom": 121, "magnetic_order": "ferromagnetic"}, "notes_on_the_results": {"notes": ["The remaining notes are on the crystal's structure and ground state.", "The Ni ions lie on a symmetry axis and, by a rough count from the net moment, may have their d level partly filled. Uniform strains that split it led to no clearly lower state, but no run started from a Jahn–Teller distortion that alternates from ion to ion. So r²SCAN+U could have missed a gap that needs such a distortion, or an order of the orbitals or charges.", "The crystal comes out as a metal with its U, which suits insulators: a U favours moments, and an order of charges or orbitals that would open a gap can be missed."]}, "run_times": {"this_property": ["Our DFT code, r²SCAN+U single point with Bader charges (18 atoms, 768 k-points, spin-polarised): 50 s on 16 vCPUs (AMD EPYC)."]}}